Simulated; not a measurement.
{"title": "A matched pair for the selective deposition of Ru: Ru(tmm)(CO)₃, with HexSH as the inhibitor, on Cu(111) and on SiOCH", "precursor": "Ru(tmm)(CO)₃ [tricarbonyl(trimethylenemethane)ruthenium]", "inhibitor": "HexSH [hexanethiol]", "co-reactant": "H₂ [hydrogen]", "series": ["Selective deposition: Ru(tmm)(CO)₃ [tricarbonyl(trimethylenemethane)ruthenium], after each inhibitor, on two surfaces. The first is bare Cu(111), and the second is methylated amorphous SiO₂ (a model of SiOCH), with 2.8 Si–CH₃ and 1.4 OH per nm²"], "method": "Plane-wave PAW DFT, on periodic slabs. Learned potentials quenched any glass and proposed the poses and paths, and r²SCAN+rVV10 refined the lowest, so it gives the structures, bond lengths and charges. The other functionals' energies are single points on those structures, with hybrids only where the slab has a gap. A lower pose or path may exist, and only a few sorts of first reaction were searched. On a layer those were up to three sorts at what is left of the surface, and one attack on the inhibitor.", "known_errors": "Such calculations failed our test of whether they predict a measured selectivity. A kinetic rule, which we fixed beforehand, turned their energies into a call of growth on one surface, on the other, or with no selectivity. It was right for 22 of 50 published cases (44%), where always saying “no selectivity” is right for 25. Of the 25 selective cases it got 6 and had 3 backwards, and it called 9 of the other 25 selective. Where all the functionals agreed it was right for 19 of 38. On 24 further cases it got 11, as does that same guess. This tests the slabs, the energies and that rule together, and says nothing of any one energy's accuracy. The simpler comparisons of rates that are given here weren't tested themselves, and neither they nor the methods' agreement should be read as a forecast of whether or where a film grows. Each surface is one small, ideal patch, which is taken to stay as it is. A rate is that of the most reactive site that was found, however scarce, so a face with few such sites can seem as reactive as one with many. Steps, grain boundaries, dirt, later reactions, the precursor's decomposition in the gas and the growth of nuclei are left out, so a ratio of first steps' rates isn't a film's selectivity. This method's transition states missed our check against measurements: r²SCAN+rVV10 put 18 of 19, mostly of small molecules on silicon and metals, lower against the gas than experiments do, and was off by 0.38 eV on average (76% of their mean size, or 3.7 decades in a rate at 250 °C), and rev-vdW-DF2 by 0.30 eV (59%). A second check judged r²SCAN+rVV10's mean errors by pass marks that we fixed beforehand. Its measurements are mostly of small molecules, and its desorptions mostly of weakly bound ones, near 200 K. The 55 free-energy barriers to desorption from metals were 22% off, mostly too high, which passes, but is no better than guessing one value for all (rev-vdW-DF2 was 30% off, mostly too low, and misses). Without Au and Ag r²SCAN+rVV10's error is 32%, which would miss. The 31 on bare oxides and graphite were 18% off, which passes (rev-vdW-DF2 was 29% off, and misses). The 20 prefactors of desorption were 1.5 decades off, mostly too high, which only just passes, but is no better than guessing one value for all. The 16 free-energy barriers to a first reaction on metals were 26% off, mostly too low, which misses (rev-vdW-DF2 was 26% off, mostly too low, and misses). The 14 free-energy barriers to a layer's decomposition on metals were 51% off, mostly too high, which misses, and is no better than guessing one value for all (rev-vdW-DF2 was 50% off, and misses). The worst was four times too high, in a perfect layer that left its fragments no free site, and 3 more layers gave no value. The 10 chances that a precursor reacts at a collision were 4.2 decades off, too high in 8, which misses, and is no better than guessing one value for all (rev-vdW-DF2 was 4.0 decades off, too high in 8, and misses). About half of those references are our estimates from the dose that saturates a face, whereas the calculation is for its best site. The 12 chances that H₂ or CH₄ reacts at a collision with a metal were 1.6 decades off, too high in 12, which passes (rev-vdW-DF2 was 1.0 decades off, too high in 10, and passes). The 43 full layers' densities were 27% off, which misses. On metals the outcome was right for 42 of 43 molecules that react on heating, and 18 of 27 that leave whole, which misses. Another 5 of its slowest cases hadn't ended. No rate was checked for a precursor of Mo, Ru or Hf, on a native oxide, or for any precursor on a layer. The SiOCH slab may not be in its lowest form. ", "definitions": "Energies are electronic ones, in eV, with no zero-point term. A binding energy, a top and a reaction energy count from the surface and the molecule apart, and are negative where they lie lower. A reaction's top is its highest saddle, or what stands in for one, and its products may lie higher still. Its barrier is that top above the whole molecule's bound state, as it's given. No barrier was searched between that state and the gas or a path's start, so the desorption barrier is taken as the binding's size. A reaction's values are those of the site where its path was followed, and its product may lie lower at another. A table of the fastest reaction's rates takes each method's own fastest at each temperature. But on a layer each reaction's way in from the gas was followed too, and gives the top where it's the harder step. A layer's loss counts from the intact layer, with any co-reactant apart. It's that of one of the better-held molecules, so a weaker one may go sooner, and the last ones later. A method that has no value for it is given r²SCAN+rVV10's in the fates. Those and the uptakes are a freshly dosed layer's, before any co-reactant. A star marks what is bound to the surface, and ·H a molecule or ligand that has taken up a hydrogen.", "rates": {"about": "Rates are by transition-state theory, from each named method's energies on r²SCAN+rVV10's structures, with a value for each temperature. The spread is the range of the methods' logarithms. rev-vdW-DF2 and optB88-vdW are close kin, so their agreement shows little. Gases are ideal, with their translation, rigid rotation, symmetry number and spin. Calculated vibrations are r²SCAN+rVV10's harmonic ones, of the whole molecule and of the surface's light atoms that it engages. A small imaginary one counts as real, and any under 50 cm⁻¹ is raised to that. Estimated vibrations come from a rule of ours, which turns a gas's rigid motions into soft vibrations and is fitted to calculated ones, so their prefactors are only typical ones. On 919 calculated states, most of them outside that fit, it misses the free energy's thermal part by 12% on average (about 13-fold in a rate at 280 °C), and by far more with bulky ligands, so it's shifted to match a like calculated state where there is one. For a bulky precursor that is bonded or reacting on an insulator's layer, that shift instead comes from fits of ours to how tightly its structure is held, made on about 4,000 calculated states. With each face left out in turn, they miss those states' thermal part by 5% on average (about threefold in a rate at 250 °C). They're less sure in the most crowded states, and at a top that is no saddle. On a conductor's layer the same fits are used, and are less sure, since they were made on insulators. They're corrected there by half of their mean miss on the clean face, for that precursor or else for others. Every site is taken to cover 0.2 nm², to match the calculated one, to ignore its neighbours and to trap each molecule that strikes it while it's empty. Desorption follows from that by detailed balance. “At once” marks a constant over kT/h, about 10¹³ s⁻¹, where this theory fails and no spread is given. A reaction's rate is how fast an unreacted site is converted for good, if that were its only reaction. A product can fall back until its by-product leaves, or until a further step uses it up, which is assumed to take a second. Only the time that a site spends unreacted is counted, unless a reaction's note says otherwise, so a rate can exceed that step's. A layer's group that leaves as a molecule counts as lost only once it's in the gas. An H atom that splits off an arriving molecule on a metal is assumed not to return. The rate includes the wait for a molecule, so it can't exceed the collisions, and methods that all reach that limit may still differ on the barrier. Tunnelling, other conformers and a weakly bound molecule's free gliding are left out, so the spread isn't the whole error. These are single steps on an ideal face, and not rates of growth.", "celsius": [150, 250, 350], "pressures_Pa": {"precursor": 10, "inhibitor": 100, "co-reactant": 100}}, "surfaces": {"Cu(111)": {"is": "bare Cu(111)", "work_function_eV": {"r²SCAN+rVV10": 4.93}}, "SiOCH": {"is": "methylated amorphous SiO₂ (a model of SiOCH), with 2.8 Si–CH₃ and 1.4 OH per nm²", "note": "This is one patch of 1.5 nm² of one glass, whose sites differ from each other and from other patches'. It has strained small rings, and hollows about 5 Å deep. Its methyls are all on top, where a real low-k film also has them inside, and often pores.", "slab's_band_edges_from_the_vacuum_eV": {"r²SCAN+rVV10": {"highest_filled": -7.73, "lowest_empty": -1.43}, "HSE06-D3(BJ)": {"highest_filled": -8.57, "lowest_empty": -1.24}}}}, "precursor_on_the_clean_surfaces": {"Cu(111)": {"cell": "0.88 nm², 64 atoms before the gas, 4×4 k-points and 540 eV", "doubts": ["Some of these results are doubtful; see the notes after them."], "whole_molecule": {"held_by": "3 bonds between its C and the face's Cu and 3 bonds between its Ru and the face's Cu", "shortest_distances_Å": {"its C to the face's Cu": 1.97, "its Ru to the face's Cu": 2.8}, "its_most_stretched_bond": "Ru–C, by 7%", "bader_charge_of_the_bound_molecule_e": -0.49, "binding_energy_eV": {"r²SCAN+rVV10": -0.74, "rev-vdW-DF2": -0.19, "optB88-vdW": -0.2, "spread": "0.55 eV (74%)"}, "vibrations": "calculated", "desorption": {"log10_prefactor_per_second_at_250_C": 18.4, "log10_rate_constant_per_second": {"r²SCAN+rVV10": [10.4, 11.9, 12.9], "rev-vdW-DF2": ["at once", "at once", "at once"], "optB88-vdW": ["at once", "at once", "at once"]}}}, "fastest_reaction_by_r²SCAN+rVV10_at_250_C": {"equation": "Ru(tmm)(CO)₃ → Ru(tmm)(CO)₂* + CO*", "doubts": ["Its top is the highest structure on the lowest way through all that DFT's search calculated, and may be no true saddle.", "Some of these results are doubtful; see the notes after them."], "sort": "scission of its Ru–CO bond", "lengths_at_its_top_Å": {"Ru–C, parting": 2.1}, "bader_charge_of_the_gas's_atoms_at_its_end_e": -0.65, "reaction_energy_eV": {"r²SCAN+rVV10": -1.67, "rev-vdW-DF2": -1.08, "optB88-vdW": -1.12, "spread": "0.59 eV (35%)"}, "vibrations": "calculated", "log10_prefactor_per_second_at_250_C": 13.4, "notes_on_the_results": {"doubts": ["An approximate top stands in for its transition state, so its rate is rough. By r²SCAN+rVV10 at 250 °C its product mostly falls back, so its rate rests on the assumed further step, and would be higher if that is quicker, as when its parts move apart on the metal or one of them desorbs."]}}, "other_reactions": [{"equation": "Ru(tmm)(CO)₃ → Ru(CO)₃* + tmm*", "doubts": ["Some of these results are doubtful; see the notes after them."], "r²SCAN+rVV10": {"reaction_energy_eV": -1.66}, "notes_on_the_results": {"doubts": ["At 250 °C its product mostly falls back.", "One of its bonds parts where no saddle was located, so its saddle is that of another stage.", "Its saddle is very loose, or another motion's.", "On its path the molecule comes near its periodic image, so the values include that contact."]}}, {"equation": "Ru(tmm)(CO)₃ → C₇H₅O₃Ru* + H*, by C–H scission", "r²SCAN+rVV10": {"reaction_energy_eV": -0.54}}], "notes_on_the_results": {"doubts": ["The lowest pose, at -1.38 eV in r²SCAN+rVV10, has one of the molecule's own bonds open. It isn't taken as the bound molecule, as a reaction's path opens such a bond on its way. That can be easy, and a molecule that settles in that pose is held more firmly, and may face higher barriers, than is given."]}}, "SiOCH": {"cell": "1.45 nm², 109 atoms before the gas, 1×1 k-points and 540 eV", "whole_molecule": {"held_by": "1 hydrogen bond between its O and the face's H", "shortest_distances_Å": {"its O to the face's H": 2.1}, "bader_charge_of_the_bound_molecule_e": 0.0, "binding_energy_eV": {"r²SCAN+rVV10": -0.62, "rev-vdW-DF2": -0.55, "optB88-vdW": -0.78, "HSE06-D3(BJ)": -0.7, "ωB97M-V": -0.64, "spread": "0.23 eV (37%)"}, "vibrations": "calculated", "desorption": {"log10_prefactor_per_second_at_250_C": 17.4, "log10_rate_constant_per_second": {"r²SCAN+rVV10": [11.4, 12.6, "at once"], "rev-vdW-DF2": [12.3, "at once", "at once"], "optB88-vdW": [9.5, 11.0, 12.0], "HSE06-D3(BJ)": [10.5, 11.8, 12.7], "ωB97M-V": [11.2, 12.4, "at once"], "spread": [2.8, null, null]}}}, "fastest_reaction_by_r²SCAN+rVV10_at_250_C": {"equation": "O–H* + Ru(tmm)(CO)₃ → O–Ru(CO)₃(tmm·H)*", "doubts": ["Some of these results are doubtful; see the notes after them."], "sort": "addition of the face's O–H to its tmm ligand and its Ru", "lengths_at_its_top_Å": {"O–H, parting": 0.99, "H–C, forming": 1.87, "Ru–O, forming": 2.7}, "bader_charge_of_the_gas's_atoms_at_its_end_e": 0.73, "reaction_energy_eV": {"r²SCAN+rVV10": -0.94, "rev-vdW-DF2": -0.77, "optB88-vdW": -1.09, "HSE06-D3(BJ)": -0.95, "ωB97M-V": -1.05, "spread": "0.32 eV (34%)"}, "vibrations": "calculated", "log10_prefactor_per_second_at_250_C": 13.0, "notes_on_the_results": {"doubts": ["By r²SCAN+rVV10 at 250 °C its product mostly falls back, so its rate rests on the assumed further step, and would be higher if that is quicker.", "Its saddle is very loose, or another motion's.", "Its reaction energy is that of a lower form of the product, to which no way was calculated."]}}, "other_reactions": [{"equation": "Ru(tmm)(CO)₃ → Ru(tmm)(CO)₂* + CO", "r²SCAN+rVV10": {"reaction_energy_with_the_by_product_in_the_gas_eV": 1.17}}]}}, "inhibitor_on_the_clean_surfaces": {"Cu(111)": {"cell": "0.88 nm², 64 atoms before the gas, 4×4 k-points and 510 eV", "doubts": ["Some of these results are doubtful; see the notes after them."], "whole_molecule": {"held_by": "1 bond between its S and the face's Cu", "shortest_distances_Å": {"its S to the face's Cu": 2.31}, "bader_charge_of_the_bound_molecule_e": 0.02, "binding_energy_eV": {"r²SCAN+rVV10": -1.39, "rev-vdW-DF2": -1.09, "optB88-vdW": -1.22, "spread": "0.30 eV (22%)"}, "vibrations": "calculated", "desorption": {"log10_prefactor_per_second_at_250_C": 18.1, "log10_rate_constant_per_second": {"r²SCAN+rVV10": [2.3, 5.3, 7.4], "rev-vdW-DF2": [5.8, 8.2, 9.8], "optB88-vdW": [4.3, 6.9, 8.7], "spread": [3.5, 2.9, 2.4]}}}, "fastest_reaction_by_r²SCAN+rVV10_at_250_C": {"equation": "HexSH → C₆H₁₃S* + H*, by S–H scission", "doubts": ["Some of these results are doubtful; see the notes after them."], "sort": "scission of its S–H bond", "lengths_at_its_top_Å": {"S–H, parting": 1.67}, "bader_charge_of_the_gas's_atoms_at_its_end_e": -0.72, "reaction_energy_eV": {"r²SCAN+rVV10": -2.18, "rev-vdW-DF2": -1.62, "optB88-vdW": -1.67, "spread": "0.56 eV (26%)"}, "vibrations": "calculated", "log10_prefactor_per_second_at_250_C": 13.3, "notes_on_the_results": {"doubts": ["Its reaction energy is that of a lower form of the product, to which no way was calculated."]}}, "other_reactions": [{"equation": "HexSH → SH* + C₆H₁₃*", "doubts": ["Some of these results are doubtful; see the notes after them."], "r²SCAN+rVV10": {"reaction_energy_eV": -1.58}, "notes_on_the_results": {"doubts": ["At 250 °C its product mostly falls back.", "On its path the molecule comes near its periodic image, so the values include that contact."]}}], "notes_on_the_results": {"doubts": ["The bound molecule comes within 2.5 Å of its periodic image, so its energy includes that contact."]}}, "SiOCH": {"cell": "1.45 nm², 109 atoms before the gas, 1×1 k-points and 540 eV", "whole_molecule": {"held_by": "1 hydrogen bond between its S and the face's H", "shortest_distances_Å": {"its S to the face's H": 2.24}, "bader_charge_of_the_bound_molecule_e": 0.05, "binding_energy_eV": {"r²SCAN+rVV10": -0.87, "rev-vdW-DF2": -0.82, "optB88-vdW": -1.12, "HSE06-D3(BJ)": -0.99, "ωB97M-V": -0.92, "spread": "0.30 eV (34%)"}, "vibrations": "calculated", "desorption": {"log10_prefactor_per_second_at_250_C": 17.7, "log10_rate_constant_per_second": {"r²SCAN+rVV10": [8.7, 10.4, 11.6], "rev-vdW-DF2": [9.3, 11.0, 12.0], "optB88-vdW": [5.7, 8.0, 9.5], "HSE06-D3(BJ)": [7.3, 9.3, 10.6], "ωB97M-V": [8.1, 9.9, 11.2], "spread": [3.6, 3.0, 2.5]}}}, "fastest_reaction_by_r²SCAN+rVV10_at_250_C": {"equation": "OH* + HexSH → C₆H₁₃S* + H₂O", "sort": "condensation of its S–H with the face's O–H group", "lengths_at_its_top_Å": {"S–H, parting": 1.77, "Si–O, parting": 1.81, "H–O, forming": 1.11, "Si–S, forming": 2.39}, "reaction_energy_with_the_by_product_in_the_gas_eV": {"r²SCAN+rVV10": 0.29, "rev-vdW-DF2": 0.25, "optB88-vdW": 0.12, "HSE06-D3(BJ)": 0.11, "ωB97M-V": 0.24, "spread": "0.18 eV (62%)"}, "the_same_with_the_product_settled_to_a_lower_form_which_the_rates_do_not_use_eV": {"r²SCAN+rVV10": 0.06, "rev-vdW-DF2": 0.02, "optB88-vdW": -0.19, "HSE06-D3(BJ)": -0.16, "ωB97M-V": -0.03, "spread": "0.25 eV"}, "desorption_barrier_of_the_by_product_eV": {"r²SCAN+rVV10": 0.37, "rev-vdW-DF2": 0.33, "optB88-vdW": 0.4, "HSE06-D3(BJ)": 0.35, "ωB97M-V": 0.34, "spread": "0.07 eV (19%)"}, "vibrations": "calculated", "log10_prefactor_per_second_at_250_C": 11.9}, "other_reactions": [{"equation": "HexSH → C₆H₁₃S* + H*, by S–H scission, opening one of the face's Si–O bonds", "r²SCAN+rVV10": {"reaction_energy_eV": 0.94}, "notes_on_the_results": {"doubts": ["At 250 °C its product mostly falls back."]}}]}}, "inhibitor_layers": {"Cu(111)": {"form": "a layer of C₆H₁₃S from HexSH, held by S–Cu bonds (HexSH → C₆H₁₃S* + ½ H₂)", "molecules_in_the_cell": 9, "molecules_per_nm2": 6.1, "height_Å": 10.5, "bonds_to_the_face": {"S–Cu": {"for_each_molecule": 3.0, "mean_Å": 2.31}}, "share_of_the_face_hidden_from_above": 0.98, "widest_opening_from_above_Å": 0.4, "widest_opening_with_one_missing_Å": 2.4, "energy_of_adding_the_first_eV": {"r²SCAN+rVV10": -1.84, "rev-vdW-DF2": -1.42, "optB88-vdW": -1.51, "spread": "0.42 eV (23%)"}, "loss_by_heat": {"equation": "C₆H₁₃S* → C₆H₁₃* + S*", "doubts": ["Some of these results are doubtful; see the notes after them."], "reaction_energy_eV": {"r²SCAN+rVV10": 1.42, "rev-vdW-DF2": 1.31, "optB88-vdW": 1.26, "spread": "0.16 eV (11%)"}, "vibrations": "calculated and estimated", "log10_rate_of_crossing_its_top_per_molecule_per_second": {"r²SCAN+rVV10": [-5.2, -1.7, 0.7], "rev-vdW-DF2": [-3.7, -0.5, 1.7], "optB88-vdW": [-3.3, -0.2, 1.9], "spread": [1.9, 1.5, 1.2]}, "notes_on_the_results": {"doubts": ["By r²SCAN+rVV10 at 250 °C its product mostly falls back, so its rate of crossing is an upper limit on its decomposing by this path.", "In C₆H₁₃S* → C₆H₁₃* + S* nothing was followed to the gas. Its products lie where the path ended, which may be far above their lowest places. So the molecule may decompose nearly as fast as it crosses that top."]}}, "loss_by_H₂": {"equation": "C₆H₁₃S* + H₂ → HexSH + H*", "reaction_energy_with_the_by_product_in_the_gas_eV": {"r²SCAN+rVV10": 1.86, "rev-vdW-DF2": 1.64, "optB88-vdW": 2.0, "spread": "0.36 eV (19%)"}, "vibrations": "calculated", "log10_rate_per_molecule_per_second": {"r²SCAN+rVV10": [-11.8, -7.8, -5.6], "rev-vdW-DF2": [-9.9, -7.2, -5.4], "optB88-vdW": [-13.5, -9.0, -6.2], "spread": [3.6, 1.8, 0.8]}, "notes_on_the_results": {"doubts": ["This is of H₂'s binding. No bound state of the whole molecule was found."]}}}, "SiOCH": {"no_layer": "No layer was built, since by r²SCAN+rVV10 the whole molecule leaves within a second even at 100 °C, and no reaction that was found would leave a lasting product within an hour at 1 kPa and up to 400 °C."}}, "precursor_on_a_full_layer": {"Cu(111)": {"note": "These take the layer as given, though r²SCAN+rVV10 doesn't show it to stay at 350 °C.", "cell": "1.48 nm², with 288 atoms in the slab and its layer, 2×2 k-points and a cutoff of 540 eV", "not_searched": ["The clean face's reaction Ru(tmm)(CO)₃ → C₇H₅O₃Ru* + H*, by C–H scission wasn't searched here."], "whole_molecule": {"held_by": "no bond or hydrogen bond, going by distances", "shortest_distances_Å": {"its O to an inhibitor's H": 2.71}, "height_of_its_Ru_above_the_undisturbed_layer's_highest_heavy_atom_Å": 4.0, "bader_charge_of_the_bound_molecule_e": -0.01, "binding_energy_eV": {"r²SCAN+rVV10": -0.32, "rev-vdW-DF2": -0.23, "optB88-vdW": -0.37, "spread": "0.14 eV (44%)"}, "vibrations": "estimated", "desorption": {"log10_rate_constant_per_second": {"r²SCAN+rVV10": ["at once", "at once", "at once"], "rev-vdW-DF2": ["at once", "at once", "at once"], "optB88-vdW": ["at once", "at once", "at once"]}}}}}, "precursor_on_a_layer_with_one_molecule_missing": {"Cu(111)": {"note": "These take the layer as given, though r²SCAN+rVV10 doesn't show it to stay at 350 °C.", "cell": "1.48 nm², with 268 atoms in the slab and its layer, 2×2 k-points and a cutoff of 540 eV", "not_searched": ["The clean face's reaction Ru(tmm)(CO)₃ → C₇H₅O₃Ru* + H*, by C–H scission wasn't searched here."], "whole_molecule": {"held_by": "no bond or hydrogen bond, going by distances", "shortest_distances_Å": {"its H to an inhibitor's H": 2.27}, "height_of_its_Ru_above_the_undisturbed_layer's_highest_heavy_atom_Å": 2.0, "bader_charge_of_the_bound_molecule_e": -0.01, "binding_energy_eV": {"r²SCAN+rVV10": -0.56, "rev-vdW-DF2": -0.49, "optB88-vdW": -0.75, "spread": "0.26 eV (46%)"}, "vibrations": "estimated", "desorption": {"log10_rate_constant_per_second": {"r²SCAN+rVV10": [12.2, "at once", "at once"], "rev-vdW-DF2": ["at once", "at once", "at once"], "optB88-vdW": [9.9, 11.4, 12.4]}}}, "other_reactions": [{"equation": "Ru(tmm)(CO)₃ → Ru(tmm)(CO)₂* + CO*", "doubts": ["Some of these results are doubtful; see the notes after them."], "r²SCAN+rVV10": {"reaction_energy_eV": 1.96}, "notes_on_the_results": {"doubts": ["At 250 °C its product mostly falls back.", "Its saddle wasn't followed down to the reactants and the products.", "The search moved inhibitors by up to 2.6 Å across the face, and the energies include that. No barrier to those moves was calculated, so the layer may block more than this shows."]}}]}}, "comparison": {"about": "These are calculated steps on ideal slabs, and no forecast of whether or where a film grows, even where the methods agree. A rule that we built on such steps called 22 of 50 published cases of selective deposition rightly (44%), where always saying “no selectivity” gets 25. What follows comes from the same states as the rates above. The precursor's uptake is how often an empty site gains it for at least a second. Where the bound molecule stays that long, every collision is assumed to count, less any that a calculated saddle before that state turns back. Otherwise it's the collisions times the chance of its likeliest reaction that leaves its central atom there. It has a range where a product can fall back or carry that atom off, or where the whole molecule, if it ignored its neighbours, would fill most sites but leaves within a second, as the further step that uses that state up takes a second or no time. Where r²SCAN+rVV10 has a by-product leave within that second, its calculated exit is the further step, and gives no range. By our own criterion the inhibitor stays where a lone molecule takes the layer's form within 100 s at 100 Pa, and then can't return to the gas within a second. A form that loses an H to a metal, or an acidic one to a bare metallic nitride's N or a metal's adsorbed O (whose hop to the metal is assumed), stays instead unless it's over 0.2 eV uphill in free energy, with that H adsorbed or gone as H₂ at 0.1 Pa, and always where we lack the H's energy. The layer is then taken to be complete, unless heat removes one of its molecules, or takes one over the top of a scission on a metal (other than a β hydrogen's), within a second, which may only thin it, and the precursor then has no rate. Nor has it where a form that wouldn't last crosses such a top, or loses one of two fragments other than H, sooner than it returns to the gas. Otherwise, where no form stays the surface is taken to be clean, though a few molecules may still break there, and where only another form does, whose layer wasn't calculated, the precursor has no rate. A layer is full by our own cut-off on what a further molecule gains, and a missing molecule's site is as it was before the inhibitor came. Further bonds, cross-links and reactions of a molecule's leftover ligands are left out, and only a few sorts of loss were searched. A form that has given off a by-product is assumed not to return, though on a hydroxylated oxide it might, by taking a neighbouring OH's proton.", "the_inhibitor's_fate": {"Cu(111)": {"r²SCAN+rVV10": ["stays", "stays unless it decomposes", "may decompose"], "rev-vdW-DF2": ["stays", "stays unless it decomposes", "may decompose"], "optB88-vdW": ["stays", "stays unless it decomposes", "may decompose"]}, "SiOCH": {"r²SCAN+rVV10": ["reacts too slowly to stay", "reacts too slowly to stay", "reacts too slowly to stay"], "rev-vdW-DF2": ["reacts too slowly to stay", "reacts too slowly to stay", "reacts too slowly to stay"], "optB88-vdW": ["reacts too slowly to stay", "reacts too slowly to stay", "reacts too slowly to stay"], "HSE06-D3(BJ)": ["reacts too slowly to stay", "reacts too slowly to stay", "reacts too slowly to stay"], "ωB97M-V": ["reacts too slowly to stay", "reacts too slowly to stay", "reacts too slowly to stay"]}}, "log10_of_the_precursor's_uptake_on_Cu(111)_over_that_on_SiOCH": {"without the inhibitor": {"r²SCAN+rVV10": [10.9, "8.8 to 10.2", "5.8 to 11.0"], "rev-vdW-DF2": [6.0, "2.7 to 7.3", "0.8 to 8.3"], "optB88-vdW": ["3.1 to 5.0", "0.7 to 5.3", "-1.4 to 6.6"], "spread": [7.8, 8.1, 7.2]}}, "at_250_C": {"the inhibitor": "By r²SCAN+rVV10, on Cu(111) the inhibitor stays unless it decomposes, and on SiOCH it reacts too slowly to stay. On Cu(111) heat breaks up a better-held molecule of the layer in very roughly 10^2 s (C₆H₁₃S* → C₆H₁₃* + S*, +1.4 eV), though its fragments lie so high, where its path ended, that they would nearly always rejoin. What that leaves can differ from the calculated gap. On Cu(111) no path was found for a loss by heat (C₆H₁₃S* → C₆H₁₂ + SH*), but its energy is only +1.8 eV, so heat may thin the layer.", "without the inhibitor": "By r²SCAN+rVV10, on Cu(111) the precursor is taken up by reacting (Ru(tmm)(CO)₃ → Ru(tmm)(CO)₂* + CO*), at very roughly 10^3 s⁻¹, or at about 10^4 s⁻¹ if the product of another path (Ru(tmm)(CO)₃ → Ru(CO)₃* + tmm*), which can fall back, is used up at once. On Cu(111) the top is approximate, so the rate is rough. On SiOCH the precursor is taken up by reacting (O–H* + Ru(tmm)(CO)₃ → O–Ru(CO)₃(tmm·H)*), at about 10^-6 s⁻¹. On SiOCH that reaction may have an easier way than the one that is given, so the rate may be too low. Its calculated uptake is at least tenfold faster on Cu(111) by r²SCAN+rVV10 and rev-vdW-DF2, but left undecided between the two by optB88-vdW."}}, "run_times": {"about": "Measured hours of all the calculations that this pair draws on, most of which other records share. A card is a GPU.", "programs": ["dft", "dft", "PET-MAD-S 1.6.0", "dft-python", "simple-dftd3 1.7"], "r²SCAN+rVV10": {"core_hours": 2043.54, "card_hours": 0.31}, "rev-vdW-DF2": {"core_hours": 366.52}, "optB88-vdW": {"core_hours": 297.41}, "HSE06-D3(BJ)": {"core_hours": 2.71, "card_hours": 0.09}, "ωB97M-V": {"core_hours": 8.39, "card_hours": 0.17}, "searches, and other runs": {"core_hours": 1124.33, "card_hours": 0.21}}}